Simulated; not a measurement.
{"series": "AlI* → Al* + I*, on the clean faces of conductors", "what_changes": "the face", "about": "These values are gathered from the members' own records, and the series may have further members that aren't given here. A pair of members is compared in the methods that have both. The methods disagree on it if two put it in opposite orders, each by more than any stated margin, and it's otherwise too close to tell if one is within that margin. Signs are counted likewise. A percentage is null where the mean size is within the margin. Agreement between methods doesn't show that they're right.", "quantities": [{"quantity": "the reaction's energy, in eV", "methods_and_checks": ["Plane-wave PAW DFT. rev-vdW-DF2 made the structures and vibrations, from starts that learned potentials proposed, and r²SCAN+rVV10, optB88-vdW and RPBE are single points on those structures. optB88-vdW is close kin to rev-vdW-DF2, so their agreement shows little, and RPBE has no dispersion, so it binds large fragments too weakly. A star marks what is adsorbed. Each fragment is alone in its cell on a clean face, where a film that grows is crowded and rough. Energies are electronic, with no zero-point energy unless they say so. Against 9 binding energies of H, O and small molecules on Ru, Rh and Ir, derived from measurements, the mean absolute error was 0.33 eV (29% of the mean size) in rev-vdW-DF2, 0.49 (43%) in r²SCAN+rVV10, 0.33 (29%) in optB88-vdW and 0.29 (25%) in RPBE. In rev-vdW-DF2, all of them were too strong. RPBE's error is mostly that of NH₃ and two alkanes, which it binds too weakly or not at all. In rev-vdW-DF2, 7 differences between them of over 0.2 eV (0.61 on average) were 25% off, and 100% had the right sign. So rev-vdW-DF2 missed our pass mark (0.2 eV and 25%, with differences under 50% off and 85% right in sign). Trends between faces are barely tested. No measured case had a halogen, a precursor or a large ligand, or was on Mo or a compound. In all 26 whole reactions that were checked against tabulated enthalpies (of metal halides, carbonyls and RuO₄), all four methods put the way from the gaseous precursor to the film too far uphill, by a mean 1.6 to 1.9 eV a molecule (47% to 57% of the mean size). Their spread doesn't show this error, and how it's shared among the steps is unknown."], "members": [{"member": "Al₃Sc(111)", "rev-vdW-DF2": -0.26, "r²SCAN+rVV10": -0.19, "optB88-vdW": -0.24, "RPBE": 0.08}, {"member": "Al₃Ta(110)", "note": "AlI* moves an atom of the slab by 0.86 Å, so it doesn't simply lie on the face as that was cut.", "rev-vdW-DF2": -0.32, "r²SCAN+rVV10": -0.33, "optB88-vdW": -0.3, "RPBE": -0.38}, {"member": "Al₃Ti(110)", "rev-vdW-DF2": 0.14, "r²SCAN+rVV10": 0.19, "optB88-vdW": 0.15, "RPBE": 0.2}, {"member": "CoAl(110)", "rev-vdW-DF2": -0.15, "r²SCAN+rVV10": -0.18, "optB88-vdW": -0.06, "RPBE": 0.27}, {"member": "Cu(111)", "rev-vdW-DF2": 0.22, "r²SCAN+rVV10": 0.15, "optB88-vdW": 0.26, "RPBE": 0.7}, {"member": "D0₂₃-ZrAl₃(110)", "rev-vdW-DF2": -0.43, "r²SCAN+rVV10": -0.4, "optB88-vdW": -0.41, "RPBE": -0.36}, {"member": "IrAl(110)", "rev-vdW-DF2": 0.22, "r²SCAN+rVV10": 0.24, "optB88-vdW": 0.33, "RPBE": 0.63}, {"member": "Mo(110)", "rev-vdW-DF2": -0.47, "r²SCAN+rVV10": -0.53, "optB88-vdW": -0.49, "RPBE": -0.48}, {"member": "Mo(111)", "rev-vdW-DF2": -0.7, "r²SCAN+rVV10": -0.82, "optB88-vdW": -0.68, "RPBE": -0.56}, {"member": "Mo(321)", "rev-vdW-DF2": -0.37, "r²SCAN+rVV10": -0.39, "optB88-vdW": -0.35, "RPBE": -0.29}, {"member": "NiAl(100)", "rev-vdW-DF2": -0.48, "r²SCAN+rVV10": -0.55, "optB88-vdW": -0.44, "RPBE": -0.17}, {"member": "NiAl(110)", "rev-vdW-DF2": 0.5, "r²SCAN+rVV10": 0.57, "optB88-vdW": 0.56, "RPBE": 0.87}, {"member": "Ni₂Al₃(10-11)", "rev-vdW-DF2": -0.48, "r²SCAN+rVV10": -0.49, "optB88-vdW": -0.46, "RPBE": -0.24}, {"member": "RhAl(110)", "rev-vdW-DF2": 0.01, "r²SCAN+rVV10": 0.03, "optB88-vdW": 0.09, "RPBE": 0.42}, {"member": "γ-TiAl(110)", "rev-vdW-DF2": 0.74, "r²SCAN+rVV10": 0.89, "optB88-vdW": 0.74, "RPBE": 0.85}, {"member": "η₂-CuAl(001)", "rev-vdW-DF2": -0.14, "r²SCAN+rVV10": -0.07, "optB88-vdW": -0.18, "RPBE": -0.14}, {"member": "θ-CuAl₂(001)", "rev-vdW-DF2": -0.23, "r²SCAN+rVV10": -0.36, "optB88-vdW": -0.2, "RPBE": -0.2}, {"member": "θ-CuAl₂(101)", "rev-vdW-DF2": -0.2, "r²SCAN+rVV10": -0.33, "optB88-vdW": -0.16, "RPBE": 0.01}], "agreement": {"margin": 0.05, "all methods but RPBE": {"on_each_member's_sign": {"agree": 17, "disagree": 0, "too_close_to_tell": 1}, "on_each_pair's_order": {"agree": 130, "disagree": 2, "too_close_to_tell": 21}}, "all methods": {"on_each_member's_sign": {"agree": 14, "disagree": 2, "too_close_to_tell": 2}, "on_each_pair's_order": {"agree": 118, "disagree": 14, "too_close_to_tell": 21}}, "r²SCAN+rVV10 against rev-vdW-DF2": {"on_each_member's_sign": {"agree": 17, "disagree": 0, "too_close_to_tell": 1}, "on_each_pair's_order": {"agree": 132, "disagree": 1, "too_close_to_tell": 20}, "mean_difference": -0.00944, "mean_absolute_difference_as_percent_of_the_mean_size": 18.6, "mean_absolute_difference_in_changes_between_members_as_percent_of_their_mean_size": 21.3}, "optB88-vdW against rev-vdW-DF2": {"on_each_member's_sign": {"agree": 17, "disagree": 0, "too_close_to_tell": 1}, "on_each_pair's_order": {"agree": 139, "disagree": 0, "too_close_to_tell": 14}, "mean_difference": 0.0311, "mean_absolute_difference_as_percent_of_the_mean_size": 11.2, "mean_absolute_difference_in_changes_between_members_as_percent_of_their_mean_size": 9.6}, "RPBE against rev-vdW-DF2": {"on_each_member's_sign": {"agree": 14, "disagree": 2, "too_close_to_tell": 2}, "on_each_pair's_order": {"agree": 127, "disagree": 8, "too_close_to_tell": 18}, "mean_difference": 0.201, "mean_absolute_difference_as_percent_of_the_mean_size": 61.9, "mean_absolute_difference_in_changes_between_members_as_percent_of_their_mean_size": 48.4}}}, {"quantity": "the barrier, as the rise from the reactants to the highest of them, the top and the products, in eV", "methods_and_checks": ["Plane-wave PAW DFT. rev-vdW-DF2 made the structures and vibrations, from starts that learned potentials proposed, and r²SCAN+rVV10, optB88-vdW and RPBE are single points on those structures. optB88-vdW is close kin to rev-vdW-DF2, so their agreement shows little, and RPBE has no dispersion, so it binds large fragments too weakly. A star marks what is adsorbed. Each fragment is alone in its cell on a clean face, where a film that grows is crowded and rough. Energies are electronic, with no zero-point energy unless they say so. Against 15 barriers of small molecules on Ru, Rh, Ir and NiAl, derived from measurements (three are those of functionals that match molecular beams, one of them RPBE), the mean absolute error was 0.41 eV (46% of the mean size) in rev-vdW-DF2, 0.50 (55%) in r²SCAN+rVV10, 0.35 (39%) in optB88-vdW and 0.16 (18%) in RPBE. On average rev-vdW-DF2 put the 7 from the gas 0.56 eV (77%) too low, the 5 splittings on the surface 0.29 eV (31%) too low and the 3 recombinations 0.28 eV (22%) too high. In rev-vdW-DF2, 29 differences between them of over 0.2 eV (0.87 on average) were 58% off, and 86% had the right sign. So rev-vdW-DF2 missed our pass mark (0.2 eV and 25%, with differences under 50% off and 85% right in sign). RPBE met it. Trends between faces are barely tested. No measured case had a halogen, a precursor or a large ligand, or was on Mo or a silicide. In all 26 whole reactions that were checked against tabulated enthalpies (of metal halides, carbonyls and RuO₄), all four methods put the way from the gaseous precursor to the film too far uphill, by a mean 1.6 to 1.9 eV a molecule (47% to 57% of the mean size). Their spread doesn't show this error, and how it's shared among the steps is unknown."], "members": [{"member": "Al₃Sc(111)", "rev-vdW-DF2": 0.03, "r²SCAN+rVV10": 0.21, "optB88-vdW": 0.02, "RPBE": 0.33}, {"member": "Al₃Ta(110)", "note": "AlI* moves an atom of the slab by 0.86 Å, so it doesn't simply lie on the face as that was cut. On a rigid slab the saddle has no imaginary mode, so its lowest one is left out of the rates.", "rev-vdW-DF2": 0.11, "r²SCAN+rVV10": 0.08, "optB88-vdW": 0.13, "RPBE": 0.09}, {"member": "Al₃Ti(110)", "rev-vdW-DF2": 0.52, "r²SCAN+rVV10": 0.62, "optB88-vdW": 0.52, "RPBE": 0.57}, {"member": "CoAl(110)", "note": "The Al–I distance is already 3.28 Å in the minimum before this saddle, which is past what counts as a bond. ", "rev-vdW-DF2": 0.39, "r²SCAN+rVV10": 0.5, "optB88-vdW": 0.44, "RPBE": 0.79}, {"member": "Cu(111)", "rev-vdW-DF2": 0.27, "r²SCAN+rVV10": 0.26, "optB88-vdW": 0.3, "RPBE": 0.73}, {"member": "D0₂₃-ZrAl₃(110)", "rev-vdW-DF2": 0.19, "r²SCAN+rVV10": 0.29, "optB88-vdW": 0.19, "RPBE": 0.25}, {"member": "IrAl(110)", "rev-vdW-DF2": 0.58, "r²SCAN+rVV10": 0.65, "optB88-vdW": 0.61, "RPBE": 0.87}, {"member": "Mo(110)", "rev-vdW-DF2": 0.01, "r²SCAN+rVV10": 0.0, "optB88-vdW": 0.0, "RPBE": 0.01}, {"member": "Mo(111)", "note": "The saddle's mode hardly changes the reacting Al–I distance, so it's mainly another motion, such as a turn, a slide or an approach to the slab.", "rev-vdW-DF2": 0.05, "r²SCAN+rVV10": 0.03, "optB88-vdW": 0.05, "RPBE": 0.09}, {"member": "Mo(321)", "rev-vdW-DF2": 0.06, "r²SCAN+rVV10": 0.09, "optB88-vdW": 0.05, "RPBE": 0.07}, {"member": "NiAl(100)", "rev-vdW-DF2": 0.22, "r²SCAN+rVV10": 0.29, "optB88-vdW": 0.28, "RPBE": 0.56}, {"member": "NiAl(110)", "rev-vdW-DF2": 0.65, "r²SCAN+rVV10": 0.8, "optB88-vdW": 0.68, "RPBE": 0.96}, {"member": "Ni₂Al₃(10-11)", "rev-vdW-DF2": 0.16, "r²SCAN+rVV10": 0.23, "optB88-vdW": 0.17, "RPBE": 0.47}, {"member": "RhAl(110)", "rev-vdW-DF2": 0.44, "r²SCAN+rVV10": 0.5, "optB88-vdW": 0.46, "RPBE": 0.71}, {"member": "γ-TiAl(110)", "note": "The top has a moment, but r²SCAN+rVV10 would make the whole slab a magnet. So that method ran without spin, and its energy includes rev-vdW-DF2's change with spin, of -0.02 eV. The top has a moment in RPBE that differs from rev-vdW-DF2's by over 2 μB, so that energy may include the slab's own magnetism.", "rev-vdW-DF2": 0.77, "r²SCAN+rVV10": 0.95, "optB88-vdW": 0.77, "RPBE": 0.85}, {"member": "η₂-CuAl(001)", "rev-vdW-DF2": 0.15, "r²SCAN+rVV10": 0.25, "optB88-vdW": 0.15, "RPBE": 0.18}, {"member": "θ-CuAl₂(001)", "rev-vdW-DF2": 0.07, "r²SCAN+rVV10": 0.15, "optB88-vdW": 0.05, "RPBE": 0.09}, {"member": "θ-CuAl₂(101)", "rev-vdW-DF2": 0.21, "r²SCAN+rVV10": 0.15, "optB88-vdW": 0.24, "RPBE": 0.37}], "agreement": {"margin": 0.05, "all methods but RPBE": {"on_each_member's_sign": {"agree": 13, "disagree": 0, "too_close_to_tell": 5}, "on_each_pair's_order": {"agree": 117, "disagree": 5, "too_close_to_tell": 31}}, "all methods": {"on_each_member's_sign": {"agree": 13, "disagree": 0, "too_close_to_tell": 5}, "on_each_pair's_order": {"agree": 109, "disagree": 13, "too_close_to_tell": 31}}, "r²SCAN+rVV10 against rev-vdW-DF2": {"on_each_member's_sign": {"agree": 15, "disagree": 0, "too_close_to_tell": 3}, "on_each_pair's_order": {"agree": 118, "disagree": 3, "too_close_to_tell": 32}, "mean_difference": 0.065, "mean_absolute_difference_as_percent_of_the_mean_size": 29.3, "mean_absolute_difference_in_changes_between_members_as_percent_of_their_mean_size": 31.0}, "optB88-vdW against rev-vdW-DF2": {"on_each_member's_sign": {"agree": 13, "disagree": 0, "too_close_to_tell": 5}, "on_each_pair's_order": {"agree": 130, "disagree": 0, "too_close_to_tell": 23}, "mean_difference": 0.0128, "mean_absolute_difference_as_percent_of_the_mean_size": 6.8, "mean_absolute_difference_in_changes_between_members_as_percent_of_their_mean_size": 9.6}, "RPBE against rev-vdW-DF2": {"on_each_member's_sign": {"agree": 15, "disagree": 0, "too_close_to_tell": 3}, "on_each_pair's_order": {"agree": 119, "disagree": 7, "too_close_to_tell": 27}, "mean_difference": 0.173, "mean_absolute_difference_as_percent_of_the_mean_size": 64.5, "mean_absolute_difference_in_changes_between_members_as_percent_of_their_mean_size": 69.3}}}]}